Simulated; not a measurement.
{"formula": "Sc5Mg2Cu2Ag", "space_group": "P4/mbm", "property": "optical response and colour of a metal", "method": {"name": "r²SCAN", "program": "dft", "known_error": "In our tests on 21 metals, its reflectance near 633 nm missed the measured one by 4 percentage points in the median, but by 19 to 28 in copper, TiN and AuAl₂, and in an earlier test by 38 in VN."}, "notes": ["The spectrum is that of independent particles, without local fields or spin–orbit coupling. The free electrons' damping isn't calculated, but taken as 0.1 eV. The transitions between bands are smeared by 0.1 eV, and their lifetimes, which would smooth peaks and dips, are left out.", "A reflectance is a flat surface's at normal incidence, and the colour is that of its mirror reflection in daylight. They and ε are means over polarisations. The film is free-standing and has that mean ε, and the sunlight is AM1.5G. The sphere is far smaller than the wavelength, and a value for a range is a mean over photon energy.", "r²SCAN puts the filled d bands of Cu too high, so any transitions from them begin too low, in a true metal by some tenths of an eV.", "The lowest plasmon is taken as the first energy at which ε₁ rises through zero with an ε₂ under 2, or under 5 if that zero is sharp. The strongest peak of energy loss can lie far higher. Over 8 eV ε₁ often grazes zero, so the plasmon can be many eV wide, and another zero could have counted. Its energy hasn't been tested against measurement."], "values": {"unscreened_plasma_energy_of_free_electrons_eV": 3.06, "least_unscreened_plasma_energy_over_polarisations_eV": 2.36, "polarisation_of_plasmon_and_onset": "along c", "lowest_plasmon_eV": 12.0, "interband_onset_eV": null, "reflectance_percent": {"450 nm": 48, "550 nm": 52, "633 nm": 54, "650 nm": 54}, "permittivity_at_633_nm": {"ε1": -4.0, "ε2": 14}, "interband_ε2": {"0.5 eV": 57, "0.75 eV": 42, "1 eV": 28, "1.25 eV": 22, "1.5 eV": 18, "2 eV": 13, "3 eV": 8.3, "5 eV": 8.6}, "plasmonic_quality_−ε1/ε2_at_633_nm": 0.29, "colour_CIELAB": {"L*": 78, "a*": -1, "b*": 4, "C*": 4}, "sunlight_absorbed_by_an_opaque_piece_percent": 41, "daylight_through_a_10_nm_film_percent": 34, "width_of_hyperbolic_range_eV": 0.0, "absorption_of_a_small_sphere_in_water_um2_per_um3": {"400 to 700 nm": 25, "700 to 1350 nm": 7.1}, "mean_interband_ε2_from_800_to_2500_nm": 31}, "structure": {"cell": {"a": 11.122, "c": 3.391}, "sites": [["Sc", "2c", 0, 0.5, 0.5], ["Sc", "8j", 0.0649, 0.2028, 0.5], ["Mg", "4g", 0.1761, 0.6761, 0], ["Cu", "4g", 0.3712, 0.8712, 0], ["Ag", "2a", 0, 0, 0]], "relaxed_in": "r²SCAN", "starting_structure": "a calculated one from the Alexandria database"}, "ground_state": {"method": "r²SCAN", "program": "dft", "energy_above_hull_meV_per_atom": 52, "magnetic_order": "none"}, "notes_on_the_results": {"notes": ["The free electrons' plasma energy is 3.06 eV (2.4 across c and 4.1 along c). The plasmon is given for light polarised along c, where the crystal conducts best. That polarisation's ε₁ first rises through zero at 2.23 eV, but with an ε₂ of 12 that is too damped to count as a plasmon. The lowest zero that is sharp, or has little loss, is the plasmon at 12.00 eV.", "Up to 8 eV, the mean ε₂ of the transitions between bands has a local peak of 10 at 5.2 eV. For light polarised along c, the ε₂ of the transitions between bands is already over 1 at 0.3 eV, the lowest energy that is looked at, so no onset is given. A clear window, in which it stays under 1 just above the plasmon, is looked for only where the plasmon lies under 5 eV.", "At 633 nm, depending on the polarisation, it reflects 57% across c and 49% along c, a contrast of 7 points by the unrounded values.", "Between 0.5 and 5 eV, a small sphere of it in water absorbs with its most prominent peak at 3.40 eV, where its cross-section for each volume is 57 μm² per μm³ and ε is −1.4 + 5.0i for the polarisation that absorbs most. The sphere's plasmon needs ε₁ near −3.5 and a small ε₂.", "From 3.56 eV to 3.94 eV, ε₁ is negative for one polarisation and positive for another, and that is the widest of several such stretches. But to count as hyperbolic it has to be larger in size than ε₂ in both, and no such range is 0.05 eV wide. Within that stretch it comes nearest at 3.77 eV, where ε is 1.3 + 5.6i across c and −1.3 + 5.6i along c."]}, "run_times": {"this_property": ["r²SCAN single point with independent-particle optics (20 atoms, 144 k-points, 72-point k-mesh for the optics, 305 bands, k·p interpolation between the k-points): 5.3 min on 4 vCPUs (Intel Xeon)."]}}